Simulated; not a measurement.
{"formula": "Ca3AlO", "space_group": "Pm-3m", "property": "orbital make-up of the electronic states", "method": {"name": "r²SCAN, with Löwdin's projections of the states", "program": "our DFT code", "known_error": "In our tests on 61 crystals, our DFT code and VASP agreed within 0.05 eV on a centre and 1 point on a share nine times in ten, but another choice of orbitals often changes a share by 10 to 60% of itself, and typically moves a centre by 0.1 eV, or by 0.3 for an early metal's d and 0.7 for a metal's p."}, "notes": ["Our DFT code projects the states on free atoms' orbitals, made orthogonal by Löwdin's method, and our own script averages over energy, so counts and shares are approximate.", "A shell's centre is the mean energy of the middle 80% of its filled states, over all its element's atoms, and its marks are the means around their 10% and 90% points. Its count includes its share of the bonds, so a formally empty shell has one too.", "What a shell has below the lowest energy that is counted, as in the 2s bands of N, O and F, is left out, so its count can be short.", "Energies are from the Fermi level, and states are counted down to −12 eV. A shell may have gaps between its marks, so its centre is a mean and needn't be a level. Weight in a distant band can pull a mark far out, and the centre too.", "Densities of states are of both spins, and are converged to about 5%, except beside narrow peaks and in dips. Those at the Fermi level are averaged over about 0.1 eV, so beside a steep edge they take in its tail.", "The rest of the states lies in shells that aren't named, such as most elements' outer s, or in no orbital, as between the atoms. Most metals' empty p shells aren't projected on, so their neighbours' counts and shares take in part of that weight.", "The empty d shell of Ca is projected on for the shares, and not for the counts.", "The d shell of Ca is wide enough to take in part of the neighbours' states, so its weight at the Fermi level can be too high.", "The remaining notes are on the crystal's structure and ground state.", "r²SCAN can give a metal moments that are too large, or that the real one lacks, and can choose the wrong order."], "caution": "The crystal's structure or ground state is in some doubt; see the notes after the results.", "structure": {"cell": {"a": 4.822}, "sites": [["Ca", "3c", 0, 0.5, 0.5], ["Al", "1a", 0, 0, 0], ["O", "1b", 0.5, 0.5, 0.5]], "relaxed_in": "r²SCAN", "starting_structure": "a calculated one, made by putting other elements into a structure from the Materials Project or the Crystallography Open Database and relaxing it with the learned potential PET-OMat"}, "values": {"filled_shells": {"Al 3p": {"electrons_per_atom": 3.5, "centre_eV": -0.87, "lower_mark_eV": -1.8, "upper_mark_eV": -0.2}, "O 2p": {"electrons_per_atom": 5.4, "centre_eV": -4.49, "lower_mark_eV": -5.1, "upper_mark_eV": -4.1}}, "states_at_the_fermi_level_per_eV_per_atom": 0.54, "mean_states_per_eV_per_atom_in_ranges_from_the_fermi_level": {"−1.5 to 0 eV": 0.55, "−0.3 to 0 eV": 0.64, "0 to 0.3 eV": 0.41, "0 to 1.5 eV": 0.19}, "shares_at_the_fermi_level_percent": {"Al 3p": 48, "Ca 3d": 46, "the rest": 6}, "states_at_the_fermi_level_per_eV_per_atom_of_its_element": {"Ca 3d": 0.41, "Al 3p": 1.29, "O 2p": 0.012}}, "ground_state": {"method": "r²SCAN", "program": "our DFT code", "energy_above_hull_meV_per_atom": 13, "magnetic_order": "ferromagnetic", "kind_of_order_is_decided_in_this_method": false}, "notes_on_the_results": {"notes": ["Within 1.5 eV of the Fermi level the density of states, per eV and atom and averaged over about 0.1 eV, is highest (0.67) at −0.15 eV. It stays above half of that from −1.68 to +0.38 eV, which reaches beyond those 1.5 eV. Within 1.5 eV of the Fermi level it is lowest (0.036) at +0.75 eV.", "The remaining notes are on the crystal's structure and ground state.", "The magnetic order is undecided, since a rougher run with opposed spins, which are slight within the atomic spheres, ended near or below parallel spins and wasn't followed up."]}, "run_times": {"this_property": ["Our DFT code, r²SCAN single point with density of states, 4 runs (5 atoms, 14×14×14 k-mesh for the density of states, spin-polarised): from 28 s (8×8×8 k-mesh) to 30 s (11×11×11 k-mesh) on 4 vCPUs (AMD EPYC), summing to 1.9 min.", "Of these, the runs added for the analysis of the shells (methods run: r²SCAN) used 3.8 vCPU-minutes.", "Of these, the runs added for the analysis of the Fermi level (methods run: r²SCAN) used 3.9 vCPU-minutes.", "A calculation may also rest on runs that weren't added for it."]}}